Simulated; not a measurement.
{"formula": "AlGeF5", "space_group": "Immm", "property": "band gap", "method": {"name": "HSE06, without phonons or spin–orbit coupling, but for the values that name the coupling", "program": "dft"}, "notes": ["Coordinates of k are in the reciprocal axes of the conventional cell."], "values": {"band_gap_eV": 5.2, "gap_type": "indirect", "valence_top_at": "zone-boundary point k = (0.5, 0.5, 0)", "conduction_bottom_at": "zone-boundary point k = (0, 0.5, 0.5)", "least_direct_gap_eV": 6.01, "least_direct_gap_at": "zone-boundary point k = (0, 0.5, 0.5)", "band_gap_with_spin_orbit_eV": 5.19}, "structure": {"cell": {"a": 3.664, "b": 6.493, "c": 7.826}, "sites": [["Al", "2a", 0, 0, 0], ["Ge", "2c", 0.5, 0.5, 0], ["F", "2b", 0, 0.5, 0.5], ["F", "4g", 0, 0.2807, 0], ["F", "4i", 0, 0, 0.2274]], "relaxed_in": "r²SCAN", "starting_structure": "a calculated one from the Alexandria database"}, "ground_state": {"method": "r²SCAN", "program": "dft", "energy_above_hull_meV_per_atom": 133, "band_gap_eV": 4.18, "magnetic_order": "none"}, "notes_on_the_results": {"notes": ["The gap with spin–orbit coupling is HSE06's, less the 0.01 eV that the coupling takes from the gap in r²SCAN on this structure."], "on_the_method": {"known_error": "In our tests on ten ionic halides to which it gave 4 to 6 eV, HSE06 was 1.1 to 2.6 eV narrower than the measured band gap."}}, "run_times": {"this_property": ["HSE06 single point with band energies (7 atoms, 75 k-points, bands at 4 k-points): 10 s on 16 vCPUs (AMD EPYC).", "r²SCAN+SOC single point with band energies (7 atoms, 135 k-points, with a search for the band edges over many further k-points): 9 s on 16 vCPUs (AMD EPYC).", "Together these used 5.1 vCPU-minutes.", "Of these, the runs added for a study of the band edges with spin–orbit coupling (methods run: r²SCAN+SOC) used 2.4 vCPU-minutes.", "A calculation may also rest on runs that weren't added for it."]}}